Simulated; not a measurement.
{"formula": "C18H14ClNO2", "space_group": "P2_1", "property": "relaxed structure and formation energy", "method": {"name": "r²SCAN+rVV10", "program": "dft", "known_error": "On molecular and organic crystals with hydrogen in our tests, none with a Hubbard U, it put 14 formation energies 0.1 eV per atom below their measured enthalpies, and made volumes 5% too small, on average. Its competing phases and elements may have used any of our builds. Put on one zero, their energies agreed within 0.13 meV per atom in nine of ten, but about one magnetic run in fifty ended in another state."}, "notes": ["The hull is built from a list of measured and predicted phases of these elements, in the same method. Most of those were relaxed by a learned potential and then loosely by DFT, which in a few left the potential's cell as it was.", "The formation energy leaves out zero-point energy, which matters with so much hydrogen.", "The cohesive energy is relative to free atoms, and not to free molecules.", "An organic compound can lie far above the hull and still keep, since its bonds change only over high barriers.", "The groups are judged by their atoms' distances, and leave out bonds to metals.", "A label such as C1 counts that element's sites, in the structure's order.", "The formation energy is relative to graphite, H₂ molecules, O₂ molecules, N₂ molecules and Cl₂ molecules.", "Our list of phases has no other structure of this formula, so none was compared.", "In a crystal of molecules, the gap in r²SCAN+rVV10 was typically 35 to 45% narrower than by G₀W₀ in our tests."], "structure": {"cell": {"a": 11.795, "b": 5.063, "c": 12.126, "beta": 94.8}, "sites": [["C", "2a", 0.0533, 0, 0.2877], ["C", "2a", 0.0595, 0.8133, 0.3703], ["C", "2a", 0.1245, 0.2304, 0.1285], ["C", "2a", 0.1395, 0.0249, 0.2147], ["C", "2a", 0.1533, 0.6425, 0.3827], ["C", "2a", 0.1779, 0.3034, 0.9282], ["C", "2a", 0.1987, 0.5546, 0.9876], ["C", "2a", 0.2112, 0.9729, 0.7858], ["C", "2a", 0.2178, 0.3046, 0.0568], ["C", "2a", 0.2316, 0.8501, 0.2278], ["C", "2a", 0.2395, 0.6606, 0.3107], ["C", "2a", 0.2473, 0.292, 0.4839], ["C", "2a", 0.2518, 0.1911, 0.8478], ["C", "2a", 0.2767, 0.8529, 0.7103], ["C", "2a", 0.3343, 0.246, 0.0867], ["C", "2a", 0.3595, 0.2909, 0.8314], ["C", "2a", 0.3836, 0.9558, 0.6962], ["C", "2a", 0.4254, 0.1745, 0.7553], ["H", "2a", -0.0058, 0.7985, 0.4277], ["H", "2a", 0.0183, 0.6341, 0.721], ["H", "2a", 0.0896, 0.2412, 0.9171], ["H", "2a", 0.1249, 0.6684, 0.0059], ["H", "2a", 0.1275, 0.897, 0.7991], ["H", "2a", 0.2259, 0.1621, 0.5504], ["H", "2a", 0.2587, 0.1765, 0.4097], ["H", "2a", 0.2451, 0.6834, 0.6626], ["H", "2a", 0.2751, 0.664, 0.9737], ["H", "2a", 0.2989, 0.8573, 0.1726], ["H", "2a", 0.3122, 0.5295, 0.3188], ["H", "2a", 0.3249, 0.4014, 0.5091], ["H", "2a", 0.3944, 0.4607, 0.8767], ["H", "2a", 0.5082, 0.2551, 0.7421], ["O", "2a", 0.0332, 0.3447, 0.1104], ["O", "2a", 0.1529, 0.4687, 0.4664], ["N", "2a", 0.4302, 0.2074, 0.1086], ["Cl", "2a", 0.4652, 0.8102, 0.5997]], "relaxed_in": "r²SCAN+rVV10", "before_relaxation": {"source": "a measured one from the Crystallography Open Database", "space_group": "P2_1", "cell": {"a": 11.94, "b": 5.291, "c": 12.294, "beta": 94.67}, "sites": [["C", "2a", 0.0551, 0, 0.2856], ["C", "2a", 0.0608, 0.8254, 0.3672], ["C", "2a", 0.1252, 0.2152, 0.1263], ["C", "2a", 0.1398, 0.021, 0.2131], ["C", "2a", 0.1514, 0.6594, 0.3806], ["C", "2a", 0.1798, 0.2861, 0.9298], ["C", "2a", 0.1997, 0.5261, 0.9881], ["C", "2a", 0.2137, 0.9756, 0.7868], ["C", "2a", 0.2172, 0.2862, 0.0554], ["C", "2a", 0.2291, 0.8515, 0.2277], ["C", "2a", 0.236, 0.6751, 0.3099], ["C", "2a", 0.2417, 0.3252, 0.4849], ["C", "2a", 0.2527, 0.1808, 0.8486], ["C", "2a", 0.2777, 0.8659, 0.7106], ["C", "2a", 0.3337, 0.2288, 0.0857], ["C", "2a", 0.3579, 0.2795, 0.831], ["C", "2a", 0.3818, 0.967, 0.6957], ["C", "2a", 0.4221, 0.1709, 0.7546], ["H", "2a", 0.0026, 0.8167, 0.4153], ["H", "2a", 0.0077, 0.6105, 0.7225], ["H", "2a", 0.0983, 0.2468, 0.9129], ["H", "2a", 0.1332, 0.631, 0.0005], ["H", "2a", 0.1414, 0.9086, 0.797], ["H", "2a", 0.2274, 0.2142, 0.546], ["H", "2a", 0.2492, 0.2232, 0.4194], ["H", "2a", 0.2504, 0.7237, 0.6694], ["H", "2a", 0.2674, 0.6236, 0.9728], ["H", "2a", 0.2871, 0.8582, 0.1793], ["H", "2a", 0.2986, 0.5639, 0.3184], ["H", "2a", 0.3113, 0.4201, 0.5027], ["H", "2a", 0.3857, 0.4221, 0.8717], ["H", "2a", 0.494, 0.2382, 0.7433], ["O", "2a", 0.0351, 0.3234, 0.1086], ["O", "2a", 0.1503, 0.4976, 0.4653], ["N", "2a", 0.4265, 0.191, 0.1076], ["Cl", "2a", 0.4618, 0.8326, 0.5991]]}}, "values": {"formation_energy_eV_per_atom": -0.062, "energy_above_hull_meV_per_atom": 287, "cohesive_energy_eV_per_atom": 5.15, "band_gap_eV": 3.1, "gap_is_direct": false, "least_direct_gap_eV": 3.14, "density_g_per_cm3": 1.43, "volume_Å3_per_atom": 10.02, "magnetic_order": "none", "covalent_groups_of_non_metals_per_formula_unit": {"C18H14ClNO2": 1}, "dimensions_of_bonding": 0, "is_polar": true, "nearest_neighbours_Å": {"C–H": 1.08, "C–N": 1.16, "C–O": 1.23, "C–C": 1.37, "C–Cl": 1.74}, "neighbours": {"C1, C2, C8, C10, C11, C14, C16 and C18": "1 H at 1.08 Å and 2 C at 1.37 to 1.41 Å (C–C–C 119 to 122°)", "C3 and C5": "1 O at 1.23 to 1.34 Å and 2 C at 1.40 to 1.51 Å", "C4 and C13": "3 C at 1.40 to 1.48 Å", "C6": "1 H at 1.09 Å and 3 C (1 at 1.47, 1 at 1.48 and 1 at 1.59 Å)", "C7": "2 H at 1.08 Å (117° apart) and 2 C at 1.47 and 1.52 Å (C–C–C 64°)", "C9": "4 C at 1.42 to 1.59 Å", "C12": "3 H at 1.09 Å and 1 O at 1.43 Å", "C15": "1 N at 1.16 Å and 1 C at 1.42 Å (N–C–C 177°)", "C17": "2 C at 1.39 Å (122° apart) and 1 Cl at 1.74 Å", "H1, H2, H3, H4, H5, H6, H7, H8, H9, H10, H11, H12, H13 and H14": "1 C at 1.08 to 1.09 Å", "O1": "1 C at 1.23 Å", "O2": "2 C at 1.34 and 1.43 Å (118° apart)", "N": "1 C at 1.16 Å", "Cl": "1 C at 1.74 Å"}, "lowest_mixture_of_other_formulas": [{"formula": "C", "share_of_atoms": 0.458}, {"formula": "CH4", "space_group": "I-43m", "share_of_atoms": 0.208, "formation_energy_eV_per_atom": -0.258, "structure_is_from": "the Materials Project"}, {"formula": "H2O", "space_group": "R-3", "share_of_atoms": 0.167, "formation_energy_eV_per_atom": -1.067, "structure_is_from": "the Materials Project"}, {"formula": "NH4Cl", "space_group": "P-43m", "share_of_atoms": 0.167, "formation_energy_eV_per_atom": -0.706, "structure_is_from": "the Materials Project"}], "energy_above_that_mixture_meV_per_atom": 287}, "measured": ["Measured at 200 K: a = 11.940 Å, b = 5.291 Å, c = 12.294 Å and β = 94.67° (Journal of the American Chemical Society, 2011; COD 4106233). The relaxed volume is 6.8% smaller. In the measured cell, the relaxed fractional coordinates put every atom but H within 0.19 Å of its measured place, and every H within 0.31 Å. A measured place of H is often rough, above all where it was found with X-rays, which hardly see H and put it too near the atom that it is bonded to."], "notes_on_the_results": {"notes": ["DFT reaches this structure both by itself and after a learned potential has taken the relaxation's first steps. No distortion of lower symmetry was looked for, except any that an order of spins or orbitals brings, so the crystal may be unstable against one.", "Its volume ends 7% smaller than in the measured structure from which it began. The calculation leaves out thermal and zero-point expansion.", "The strongest bonds, judged by their lengths, form separate C₁₈H₁₄O₂NCl groups, and the shortest contact between those is H–H at 2.03 Å. Between atoms other than H it is C–O at 3.24 Å.", "No moments survive from a start with parallel spins.", "The band gap is indirect, from a point near k = (0.48, 0.45, −0.01) to the zone-boundary point k = (0.5, 0, −0.5). The least direct gap lies at a point near k = (0.5, 0.44, 0). Here k is in the reciprocal axes of the conventional cell."]}, "run_times": {"relaxation_and_ground_state": ["The learned potential PET-MAD, first guess at the structure, which DFT may not use (72 atoms): 51 s on 4 vCPUs (AMD EPYC).", "r²SCAN+rVV10 single point, 2 runs (72 atoms, 12 k-points, spin-polarised): 15 to 23 s each on 16 vCPUs (AMD EPYC).", "r²SCAN+rVV10 relaxation, 3 runs (72 atoms): from 28 s (60 k-points, 2 steps) to 44 s (8 k-points, 13 steps) on 16 vCPUs, summing to 1.9 min.", "r²SCAN+rVV10 single point with band energies, 3 runs (72 atoms, 12 k-points): from 32 s (bands at 47 k-points) to 35 s (bands at 63 k-points) on 16 vCPUs, summing to 1.7 min.", "Together these used 70 vCPU-minutes."]}}